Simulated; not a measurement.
{"formula": "C4H12O10Sr", "space_group": "P-1", "property": "refractive index and optical absorption", "method": {"name": "r²SCAN+rVV10 by independent particles, moved to HSE06's gap, without excitons, local fields, phonons or spin–orbit coupling", "program": "dft", "known_error": "In our tests on 54 crystals with direct gaps over 1.2 eV, it missed the refractive index measured below the gap by 3% on average, while Abbe numbers were about a quarter too high, and absorption near the edge was often only half the measured."}, "notes": ["Local fields would lower the index and the absorption most for light polarised perpendicular to its chains.", "The onsets share the error of HSE06's gap. In our tests on 19 crystals other than halides to which it gave over 6 eV, HSE06 missed the measured gap, mostly an edge of absorption, by 0.65 eV on average, and was usually too narrow.", "Coordinates of k are in the reciprocal axes of the conventional cell.", "The remaining notes are on the crystal's structure and ground state.", "The gap in r²SCAN+rVV10 is typically 20 to 30% too narrow, by our tests."], "structure": {"cell": {"a": 6.244, "b": 8.421, "c": 10.256, "alpha": 95.89, "beta": 105.22, "gamma": 107.09}, "sites": [["Sr", "2i", 0.1523, 0.2936, 0.2244], ["H", "2i", 0.0357, 0.2588, 0.7923], ["H", "2i", 0.1933, 0.5127, 0.9315], ["H", "2i", 0.244, 0.7783, 0.0521], ["H", "2i", 0.2034, 0.9467, 0.0513], ["H", "2i", 0.2163, 0.8681, 0.6334], ["H", "2i", 0.2883, 1.0181, 0.7618], ["H", "2i", 0.267, 0.2696, 0.6247], ["H", "2i", 0.2484, 0.0124, 0.4134], ["H", "2i", 0.3195, 0.5301, 0.5706], ["H", "2i", 0.4138, 0.1885, 0.0248], ["H", "2i", 0.4838, 0.1602, 0.4486], ["H", "2i", 0.5313, 0.1521, 0.1684], ["C", "2i", 0.0826, 0.3702, 0.7455], ["C", "2i", 0.1167, 0.6545, 0.3856], ["C", "2i", 0.3099, 0.3789, 0.7069], ["C", "2i", 0.4864, 0.3605, 0.8336], ["O", "2i", 0.1167, 0.8237, 0.0215], ["O", "2i", 0.1154, 0.5192, 0.8359], ["O", "2i", 0.1804, 0.5296, 0.411], ["O", "2i", 0.2041, 0.8002, 0.4619], ["O", "2i", 0.2202, 0.8944, 0.7294], ["O", "2i", 0.3141, 0.1297, 0.4045], ["O", "2i", 0.3394, 0.5131, 0.099], ["O", "2i", 0.3798, 0.1484, 0.1062], ["O", "2i", 0.4057, 0.5326, 0.6674], ["O", "2i", 0.4419, 0.2155, 0.8652]], "relaxed_in": "r²SCAN+rVV10", "starting_structure": "a measured one from the Crystallography Open Database"}, "values": {"refractive_index_at_long_wavelengths": 1.55, "electronic_permittivity": 2.39, "refractive_index_at_589_nm": 1.56, "refractive_index_at_589_nm_by_polarisation": {"at 35° from c": 1.49, "at 51° from a": 1.57, "nearly perpendicular to the ac plane": 1.61}, "birefringence_at_long_wavelengths": 0.114, "birefringence_at_589_nm": 0.12, "abbe_number": 65, "onset_of_direct_absorption_at_1_per_μm_eV": 6.36, "onset_above_band_gap_eV": 0.22, "onset_of_direct_absorption_at_10_per_μm_eV": 6.4, "direct_absorption_at_589_nm_per_μm": 0, "efficiency_of_an_ideal_solar_cell_0.5_μm_thick_by_direct_absorption_percent": 0.0}, "ground_state": {"method": "r²SCAN+rVV10", "program": "dft", "energy_above_hull_meV_per_atom": 74, "magnetic_order": "none"}, "notes_on_the_results": {"notes": ["Every transition is moved up by 1.29 eV, which makes the least direct gap 6.23 eV, as in HSE06. The band gap in HSE06 is 6.13 eV, and without phonons nothing is absorbed between the two.", "The transition across r²SCAN+rVV10's least direct gap, at the zone-boundary point k = (0.5, 0, −0.5), is forbidden or nearly so: its Kane energy 2|p|²/m is under 0.01 eV. The first transition at that point whose mean Kane energy is 1 eV or more lies 0.19 eV higher.", "Some polarisation reaches 1 per μm at 6.28 eV, and at 6.44 eV all of them do, a spread of 0.16 eV. The first polarisation lies nearly perpendicular to the ac plane and the last at 18° from c, 82° apart.", "Up to 13 eV, the mean ε₂, smoothed, has peaks of 0.94 at 6.5 eV, 1.5 at 7.8 eV, 1.5 at 8.5 eV and 1.5 at 10.5 eV."]}, "run_times": {"this_property": ["HSE06 single point with band energies (54 atoms, 12 k-points, bands at 6 k-points): 41 s on 16 vCPUs (AMD EPYC).", "r²SCAN+rVV10 single point with independent-particle optics, 2 runs (54 atoms, 40 k-points): 36 s (1 k-point for the optics, 95 empty bands) and 6.8 min (134 empty bands) on 16 vCPUs (AMD EPYC).", "Together these used 2.2 vCPU-hours."]}}